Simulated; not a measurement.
{"formula": "Mg4AuGa3", "space_group": "P4/mmm", "property": "optical response and colour of a metal", "method": {"name": "r²SCAN", "program": "dft", "known_error": "In our tests on 21 metals, its reflectance near 633 nm missed the measured one by 4 percentage points in the median, but by 19 to 28 in copper, TiN and AuAl₂, and in an earlier test by 38 in VN."}, "notes": ["The spectrum is that of independent particles, without local fields or spin–orbit coupling. The free electrons' damping isn't calculated, but taken as 0.1 eV. The transitions between bands are smeared by 0.1 eV, and their lifetimes, which would smooth peaks and dips, are left out.", "A reflectance is a flat surface's at normal incidence, and the colour is that of its mirror reflection in daylight. They and ε are means over polarisations. The film is free-standing and has that mean ε, and the sunlight is AM1.5G. The sphere is far smaller than the wavelength, and a value for a range is a mean over photon energy. The dip is the lowest clear local minimum from 390 to 750 nm, and its place is only rough.", "The lowest plasmon is taken as the first energy at which ε₁ rises through zero with an ε₂ under 2, or under 5 if that zero is sharp. The strongest peak of energy loss can lie far higher. Over 8 eV ε₁ often grazes zero, so the plasmon can be many eV wide, and another zero could have counted. Its energy hasn't been tested against measurement."], "structure": {"cell": {"a": 4.59, "c": 6.927}, "sites": [["Mg", "4i", 0, 0.5, 0.2432], ["Au", "1a", 0, 0, 0], ["Ga", "1b", 0, 0, 0.5], ["Ga", "1c", 0.5, 0.5, 0], ["Ga", "1d", 0.5, 0.5, 0.5]], "relaxed_in": "r²SCAN", "starting_structure": "a calculated one from the Alexandria database"}, "values": {"unscreened_plasma_energy_of_free_electrons_eV": 8.81, "polarisation_of_plasmon_and_onset": "none, as they are those of the mean ε", "lowest_plasmon_eV": 13.2, "interband_onset_eV": null, "reflectance_percent": {"450 nm": 60, "550 nm": 90, "633 nm": 93, "650 nm": 93}, "permittivity_at_633_nm": {"ε1": -28, "ε2": 5.8}, "dip_in_reflectance": {"wavelength_nm": 440, "reflectance_percent": 58}, "interband_ε2": {"0.5 eV": 99, "0.75 eV": 43, "1 eV": 35, "1.25 eV": 20, "1.5 eV": 11, "2 eV": 4.5, "3 eV": 13, "5 eV": 2.5}, "plasmonic_quality_−ε1/ε2_at_633_nm": 4.7, "colour_CIELAB": {"L*": 95, "a*": -4, "b*": 20, "C*": 20}, "sunlight_absorbed_by_an_opaque_piece_percent": 12, "daylight_through_a_10_nm_film_percent": 35, "width_of_hyperbolic_range_eV": 0.0, "absorption_of_a_small_sphere_in_water_um2_per_um3": {"400 to 700 nm": 14, "700 to 1350 nm": 0.75}, "mean_interband_ε2_from_800_to_2500_nm": 36}, "ground_state": {"method": "r²SCAN", "program": "dft", "energy_above_hull_meV_per_atom": 48, "magnetic_order": "none"}, "notes_on_the_results": {"notes": ["With the transitions between bands, the lowest plasmon lies at 13.20 eV, where the mean ε₁ rises through zero and ε₂, with the free electrons' part, is 0.37.", "Up to 8 eV, the mean ε₂ of the transitions between bands has a local peak of 13 at 3.1 eV. It is already over 1 at 0.3 eV, the lowest energy that is looked at, so no onset is given. A clear window, in which it stays under 1 just above the plasmon, is looked for only where the plasmon lies under 5 eV.", "Between 0.5 and 5 eV, a small sphere of it in water absorbs with its most prominent peak at 2.71 eV, where its cross-section for each volume is 30 μm² per μm³ and ε is −6.7 + 7.5i for the polarisation that absorbs most. By 5 eV that cross-section has risen further, to 131. The sphere's plasmon needs ε₁ near −3.5 and a small ε₂."]}, "run_times": {"this_property": ["r²SCAN single point with independent-particle optics (8 atoms, 392 k-points, 196-point k-mesh for the optics, 94 bands, k·p interpolation between the k-points): 79 s on 4 vCPUs (AMD EPYC)."]}}